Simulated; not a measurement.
{"subject": "InP with Bi on 6.25% of the P sites (1.2×10²¹ cm⁻³)", "series": ["Dopants on 6.25% of the P sites of InP (1.2×10²¹ cm⁻³)", "Bi on P in InP"], "host": {"name": "InP", "space_group": "F-43m", "conventional_vectors_ang": {"a": [5.886, 0.0, 0.0], "b": [0.0, 5.886, 0.0], "c": [0.0, 0.0, 5.886]}, "about": "Its lattice was relaxed beforehand in our DFT code, with r²SCAN+rVV10.", "conduction_edge_at": "Γ", "valence_edge_at": "Γ"}, "cell": {"about": "One neutral dopant in a periodic cell with the undoped lattice, so the dopants form an ordered array, all of them substitutional, with no pairs, clusters or compensating defects. It doesn't show whether so much can be dissolved, or how much of it would be active in a real sample. In particular, one neutral dopant can't form a negative DX centre by taking another's electron.", "formula": "In16P15Bi", "nearest_dopants_apart_ang": 10.2, "vectors_ang": [[-5.886, 5.886, 5.886], [5.886, -5.886, 5.886], [5.886, 5.886, -5.886]]}, "structure": {"method": "r²SCAN in VASP 6.6.1 (our patched build), on a k-mesh of 3×3×3, through Γ, with our own optimiser. PBEsol first relaxed 6 starts with no symmetry in a cell of 64 atoms: the dopant on its site, with its neighbours moved out or in, with a bond broken in either of two ways, and shaken. r²SCAN then relaxed the lowest few there, each with the symmetry that it nearly had, and the best once more with no symmetry and a bond stretched. The lowest, and up to three others that might be lower at this concentration, were then relaxed in this cell. A form with less symmetry is taken only if it's lower by about 0.03 eV. In r²SCAN, a dopant whose valence differs from the replaced atom's began with a moment, and unless one is given lost it, or was lower without it. A hybrid's own relaxation, which wasn't run, might trap a carrier that this leaves free.", "site": "P site, beside 4 In", "point_group": "-43m", "keeps_the_site's_symmetry": true, "dopant's_move_ang": 0.0, "bonds_ang": ["In 2.784", "In 2.784", "In 2.784", "In 2.784"], "the_replaced_atom's_bonds_ang": ["In 2.549", "In 2.549", "In 2.549", "In 2.549"], "atoms_near_the_dopant_ang": ["Bi 0.000 0.000 0.000", "In -1.607 1.607 1.607", "In -1.607 -1.607 -1.607", "In 1.607 -1.607 1.607", "In 1.607 1.607 -1.607"]}, "lattice_strain": {"method": "r²SCAN in VASP 6.6.1 (our patched build): the doped cell's stress, less the undoped cell's and corrected for the plane waves' cutoff and the forces left on its atoms, over the host's stiffness. This is the strain that would free the cell, to first order, averaged over the dopant's orientations. It includes the free carriers' own effect. The bands below are at the undoped lattice, and the gap's further change is the undoped host's under this strain, in r²SCAN.", "known_error": "Against measured lattices, for 17 dopants in Si, Ge, diamond, GaAs, GaSb and two oxides, the median error in the strain over the dopants' density was 0.25 Å³, or 9%, with every sign right, which passed our check. In those oxides, Nb's in SrTiO₃ was 1% too large, and Sn's in In₂O₃ 37% too small. It has no layered host.", "mean_linear_strain_percent": 0.827, "linear_strain_over_the_dopants'_density_ang3": 6.75, "gap's_further_change_eV": -0.145}, "bands": {"method": "Each method is a self-consistent run in VASP 6.6.1 (our patched build) on the structure above, with a Gaussian smearing of 0.08 eV and no spin–orbit coupling. Our own script unfolds its orbitals by projecting them on the host's Bloch states. A doped cell's band edge is where most of the weight of the host's edge state has gone, so the dopant's own states may lie in the gap beyond it. Where the dopant splits degenerate states, an edge or valley is the mean of those that fold onto one k-point of the cell. Changes are from the same cell with no dopant, and an edge's own shift is against the mean potential at the cores of the host's atoms beyond the dopant's neighbours. A share on an atom is that of the weight within all the atoms' spheres. Carriers count as free where over half of their orbital (or 35%, if that gives a whole number of them) lies on the host's few states nearest the edge, or nearly all on its nearest dozen, and the edge itself holds some. Two filled orbitals that share one such state evenly count as one. The plane waves reach 330 eV, with the PAW files Bi_d_GW, In_d_GW and P_GW. The array folds host states near the conduction edge onto each other, and the dopant's self-consistent potential mixes them. The scattering potential is the root-mean-square matrix element between those that first become nearly level, about 0.81 eV from the edge and 1.07 Å⁻¹ apart, times the cell's volume. Where a second band is nearly level at the same wavevector, the mean includes the element with it too, which may be zero by symmetry. In the Born approximation the rate of scattering between them goes as its square. It isn't a mobility, and says nothing of scattering between other states. It's left out where the dopant mixes them strongly with further levels. Levels are from the doped cell's valence edge, and their ranges are over the k-points that were run. The dopant's own are the states with over a quarter of their weight on it, within the energies that were looked at.", "known_error": "For 11 isovalent dopants in tetrahedral hosts and In₂O₃, HSE06's change of gap, with the lattice free, always had the measured sign, and a median error of 0.02 eV, or 18% (15 to 34% in the meta-GGAs). It missed our check on the differences between one host's dopants. In our tests on F in ZnO and Al in Si, a cutoff of 620 eV with finer grids moved the meta-GGAs' change of gap, Fermi level and mass by at most 1%. For Al in 54 atoms of Si, a finer k-mesh moved HSE06's by 3%, 1% and under 1%. The array's shape matters. For 147 dopants in two shapes of cell, scaled to one concentration, r²SCAN's change of gap differed by a median of 0.012 eV (28% of it), and for one in ten by over 0.04 eV, or more than its own size. ", "HSE06, a screened hybrid": {"k_mesh": "2×2×2, shifted off Γ", "spin": "It was run without spin.", "outcome": "It gives no free carriers.", "undoped_gap_eV": 1.389, "gap_change_eV": -0.182, "conduction_edge": {"shift_eV": 0.026, "weight_kept_percent": 94, "on_the_dopant_percent": 1.9}, "valence_edge": {"shift_eV": 0.207, "weight_kept_percent": 85, "on_the_dopant_percent": 14.0, "split_between": [{"shift_eV": -0.692, "weight_percent": 13}, {"shift_eV": 0.207, "weight_percent": 85}]}, "gap_between_the_cell's_filled_and_empty_bands_at_the_k_points_run_eV": 1.208, "conduction_band_at_the_level_that_one_electron_for_each_dopant_would_reach": {"slope_over_the_undoped_band's": 1.02, "at_each_pair_of_k_points": [0.99, 1.03, 1.03, 1.03], "with_only_the_seven_nearest_put_down_to_the_array": 1.02, "with_the_array's_own_slowing": 0.99, "weight_kept_percent": 88, "on_the_dopant_percent": 1.3, "mostly_in_its_shell": "s", "on_the_replaced_atom_when_undoped_percent": 2.7}, "scattering_potential_for_electrons_eV_ang3": 28.0}, "r²SCAN, a meta-GGA": {"k_mesh": "6×6×6, shifted off Γ", "spin": "It was run without spin.", "outcome": "It gives no free carriers.", "gap_change_eV": -0.165, "conduction_edge": {"shift_eV": 0.026, "weight_kept_percent": 94, "on_the_dopant_percent": 1.6}, "valence_edge": {"shift_eV": 0.191, "weight_kept_percent": 86, "on_the_dopant_percent": 14.0, "split_between": [{"shift_eV": -0.67, "weight_percent": 12}, {"shift_eV": 0.191, "weight_percent": 86}]}, "gap_between_the_cell's_filled_and_empty_bands_at_the_k_points_run_eV": 0.911, "conduction_band_at_the_level_that_one_electron_for_each_dopant_would_reach": {"slope_over_the_undoped_band's": 1.02, "at_each_pair_of_k_points": [1.0, 1.03, 1.03, 1.03], "with_only_the_seven_nearest_put_down_to_the_array": 1.02, "with_the_array's_own_slowing": 0.99, "weight_kept_percent": 87, "on_the_dopant_percent": 1.2, "mostly_in_its_shell": "s", "on_the_replaced_atom_when_undoped_percent": 2.6}, "scattering_potential_for_electrons_eV_ang3": 28.0, "dopant's_own_levels": [{"shell": "p", "lies": "in the valence band", "mean_eV": -0.77, "range_eV": [-1.03, -0.66], "filled_percent": 100, "on_the_dopant_percent": 28}], "energies_looked_at_eV": [-0.8, 3.7]}, "TASK, a meta-GGA made for band gaps": {"k_mesh": "6×6×6, shifted off Γ", "spin": "It was run without spin.", "outcome": "It gives no free carriers.", "gap_change_eV": -0.211, "conduction_edge": {"shift_eV": 0.008, "weight_kept_percent": 94, "on_the_dopant_percent": 1.8}, "valence_edge": {"shift_eV": 0.219, "weight_kept_percent": 85, "on_the_dopant_percent": 15.0, "split_between": [{"shift_eV": -0.695, "weight_percent": 13}, {"shift_eV": 0.219, "weight_percent": 85}]}, "gap_between_the_cell's_filled_and_empty_bands_at_the_k_points_run_eV": 1.603, "conduction_band_at_the_level_that_one_electron_for_each_dopant_would_reach": {"slope_over_the_undoped_band's": 1.03, "at_each_pair_of_k_points": [1.01, 1.03, 1.03, 1.03], "with_only_the_seven_nearest_put_down_to_the_array": 1.02, "with_the_array's_own_slowing": 0.99, "weight_kept_percent": 89, "on_the_dopant_percent": 1.4, "mostly_in_its_shell": "s", "on_the_replaced_atom_when_undoped_percent": 2.9}, "scattering_potential_for_electrons_eV_ang3": 23.0, "dopant's_own_levels": [{"shell": "p", "lies": "in the valence band", "mean_eV": -0.77, "range_eV": [-1.04, -0.62], "filled_percent": 100, "on_the_dopant_percent": 30}], "energies_looked_at_eV": [-0.9, 4.2]}, "LAK, a meta-GGA made for gaps and bonding": {"k_mesh": "6×6×6, shifted off Γ", "spin": "It was run without spin.", "outcome": "It gives no free carriers.", "gap_change_eV": -0.225, "conduction_edge": {"shift_eV": 0.012, "weight_kept_percent": 92, "on_the_dopant_percent": 1.7}, "valence_edge": {"shift_eV": 0.237, "weight_kept_percent": 81, "on_the_dopant_percent": 16.0, "split_between": [{"shift_eV": -0.597, "weight_percent": 17}, {"shift_eV": 0.237, "weight_percent": 81}]}, "gap_between_the_cell's_filled_and_empty_bands_at_the_k_points_run_eV": 1.373, "conduction_band_at_the_level_that_one_electron_for_each_dopant_would_reach": {"slope_over_the_undoped_band's": 1.03, "at_each_pair_of_k_points": [1.02, 1.03, 1.03, 1.03], "with_only_the_seven_nearest_put_down_to_the_array": 1.02, "with_the_array's_own_slowing": 0.99, "weight_kept_percent": 84, "on_the_dopant_percent": 1.2, "mostly_in_its_shell": "s", "on_the_replaced_atom_when_undoped_percent": 2.6}, "scattering_potential_for_electrons_eV_ang3": 23.0, "dopant's_own_levels": [{"shell": "p", "lies": "in the valence band", "mean_eV": -0.64, "range_eV": [-0.76, -0.53], "filled_percent": 100, "on_the_dopant_percent": 30}], "energies_looked_at_eV": [-0.8, 4.0]}, "agreement": "The methods agree on the number of free carriers. At the undoped lattice the gap narrows in HSE06, r²SCAN, TASK and LAK."}, "run_times": ["PBEsol relaxation of a doped cell in VASP, 6 runs (64 atoms): 183 to 421 s each on 8 vCPUs (AMD EPYC, Intel Xeon).", "r²SCAN relaxation of a doped cell in VASP (64 atoms): 1,067 s on 16 vCPUs (AMD EPYC).", "r²SCAN relaxation of a doped cell in VASP (64 atoms): 2,063 s on 32 vCPUs (Intel Xeon).", "r²SCAN relaxation of a doped cell in VASP (32 atoms): 834 s on 8 vCPUs (AMD EPYC).", "r²SCAN stress of the doped cell in VASP (32 atoms): 806 s on 16 vCPUs (AMD EPYC).", "r²SCAN stress of the undoped cell in VASP (32 atoms): 750 s on 16 vCPUs (AMD EPYC).", "r²SCAN bands of the doped cell in VASP (32 atoms): 817 s on 16 vCPUs (AMD EPYC).", "r²SCAN bands of the undoped cell in VASP (32 atoms): 580 s on 16 vCPUs (Intel Xeon).", "TASK bands of the doped cell in VASP (32 atoms): 871 s on 16 vCPUs (AMD EPYC).", "TASK bands of the undoped cell in VASP (32 atoms): 611 s on 16 vCPUs (AMD EPYC).", "LAK bands of the doped cell in VASP (32 atoms): 646 s on 16 vCPUs (AMD EPYC).", "LAK bands of the undoped cell in VASP (32 atoms): 669 s on 16 vCPUs (AMD EPYC).", "HSE06 bands of the doped cell in VASP (32 atoms): 1,237 s on 32 vCPUs (AMD EPYC).", "HSE06 bands of the undoped cell in VASP (32 atoms): 1,481 s on 32 vCPUs (AMD EPYC)."]}